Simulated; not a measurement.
{"formula": "BaSrCaMg", "space_group": "P4mm", "property": "electric field gradients and quadrupole couplings", "method": {"name": "r²SCAN", "program": "dft", "known_error": "In our tests on 74 crystals, 83 quadrupole couplings of various elements lay typically 10% from the measured ones, and within 25% four times in five, though small ones can be far off."}, "notes": ["The gradients are for atoms at rest. Vzz is the tensor's principal value of largest size. A coupling is the size of eQVzz/h, for the isotope's tabulated quadrupole moment Q (Stone, IAEA, INDC(NDS)-0833, 2021)."], "caution": "Some of these results are doubtful; see the notes after them.", "structure": {"cell": {"a": 4.279, "c": 10.001}, "sites": [["Ba", "1a", 0, 0, 0], ["Sr", "1a", 0, 0, 0.4205], ["Ca", "1b", 0.5, 0.5, 0.6954], ["Mg", "1b", 0.5, 0.5, 0.2251]], "relaxed_in": "r²SCAN", "starting_structure": "a calculated one from the Alexandria database"}, "values": {"sites": {"Ba": {"Vzz_1e21_V_per_m2": -3.46, "asymmetry": 0.0, "isotope": "137Ba", "quadrupole_coupling_size_MHz": 19.7, "highest_NQR_line_MHz": 9.87}, "Sr": {"Vzz_1e21_V_per_m2": 0.88, "asymmetry": 0.0, "isotope": "87Sr", "quadrupole_coupling_size_MHz": 6.46, "highest_NQR_line_MHz": 1.08}, "Ca": {"Vzz_1e21_V_per_m2": 0.1, "asymmetry": 0.0, "isotope": "43Ca", "quadrupole_coupling_size_MHz": 0.097, "highest_NQR_line_MHz": 0.021}, "Mg": {"Vzz_1e21_V_per_m2": 0.11, "asymmetry": 0.0, "Vzz_axis": "along c", "isotope": "25Mg", "quadrupole_coupling_size_MHz": 0.531, "highest_NQR_line_MHz": 0.159}}}, "ground_state": {"method": "r²SCAN", "program": "dft", "energy_above_hull_meV_per_atom": 49, "magnetic_order": "none"}, "notes_on_the_results": {"notes": ["At Ba, Sr and Ca, a coarser mesh of k-points may change the gradient by up to a quarter, or by 0.04 × 10²¹ V/m² where it is small."]}, "run_times": {"this_property": ["r²SCAN single point with electric field gradients (4 atoms, 5,408 k-points): 16 s on 16 vCPUs (AMD EPYC).", "r²SCAN single point with electric field gradients (4 atoms, 2,250 k-points): 31 s on 4 vCPUs (AMD EPYC).", "Together these used 6.3 vCPU-minutes."]}}